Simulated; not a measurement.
{"formula": "Ti2Co3Pt3", "space_group": "Pmmm", "property": "electric field gradients and quadrupole couplings", "method": {"name": "r²SCAN", "program": "dft", "known_error": "These runs use the DFT code's usual PAW data, as the ground state did."}, "notes": ["The gradients are for atoms at rest. Vzz is the tensor's principal value of largest size. A coupling is the size of eQVzz/h, for the isotope's tabulated quadrupole moment Q (Stone, IAEA, INDC(NDS)-0833, 2021). A site's number counts its element's sites in the structure's order.", "Spin–orbit coupling is left out, which can move the gradients at and beside Pt. In our tests it moved some heavy elements' by next to nothing, and Bi's in Bi₂Se₃ by over half.", "The gradients are those of the magnetic state, whose order, uneven filling of the orbitals or slight distortion can give a site a gradient or an asymmetry that the structure's symmetry forbids. Where it makes a site's atoms differ, the largest is given. An NQR line leaves out the hyperfine field of that order, which would split it.", "The remaining notes are on the crystal's structure and ground state.", "r²SCAN puts the magnetic metals Cr, Fe and Co too low in energy beside many of their compounds, so one that has been made can seem unstable, most of all where that element is among its competing phases.", "r²SCAN can give a metal moments that are too large, or that the real one lacks, and can choose the wrong order."], "caution": "Some of these results are doubtful; see the notes after them.", "structure": {"cell": {"a": 3.746, "b": 3.781, "c": 7.573}, "sites": [["Ti", "2q", 0, 0, 0.2374], ["Co", "1b", 0.5, 0, 0], ["Co", "1e", 0, 0.5, 0], ["Co", "1g", 0, 0.5, 0.5], ["Pt", "1d", 0.5, 0, 0.5], ["Pt", "2t", 0.5, 0.5, 0.242]], "relaxed_in": "r²SCAN", "starting_structure": "a calculated one from the Alexandria database"}, "values": {"sites": {"Ti": {"Vzz_1e21_V_per_m2": 0.75, "asymmetry": 0.77, "isotope": "49Ti", "quadrupole_coupling_size_MHz": 4.46, "highest_NQR_line_MHz": 0.895}, "Co1": {"Vzz_1e21_V_per_m2": 4.42, "asymmetry": 0.52, "isotope": "59Co", "quadrupole_coupling_size_MHz": 44.9, "highest_NQR_line_MHz": 9.36}, "Co2": {"Vzz_1e21_V_per_m2": 4.16, "asymmetry": 0.61, "isotope": "59Co", "quadrupole_coupling_size_MHz": 42.2, "highest_NQR_line_MHz": 8.69}, "Co3": {"Vzz_1e21_V_per_m2": -4.42, "asymmetry": 0.22, "isotope": "59Co", "quadrupole_coupling_size_MHz": 44.9, "highest_NQR_line_MHz": 9.57}, "Pt1": {"Vzz_1e21_V_per_m2": -6.58, "asymmetry": 0.88, "Vzz_axis": "along b"}, "Pt2": {"Vzz_1e21_V_per_m2": -8.9, "asymmetry": 0.31, "Vzz_axis": "along c"}}}, "ground_state": {"method": "r²SCAN", "program": "dft", "energy_above_hull_meV_per_atom": 6, "magnetic_order": "ferrimagnetic"}, "notes_on_the_results": {"notes": ["By Löwdin's projections in the DFT code, Pt1's d orbitals hold 8.97 electrons, and dxy + dx²−y² − (dxz + dyz)/2 − dz² is −0.01, with z along the axis of Vzz; Pt2's d orbitals hold 8.95 electrons, and dxy + dx²−y² − (dxz + dyz)/2 − dz² is −0.02, with z along the axis of Vzz. These counts move charge from anions to cations, so they compare only between sites with like neighbours, and to about 0.03 electron. A positive imbalance makes Vzz more positive, but uneven p orbitals, which aren't counted, often outweigh it.", "The gradient at Pt1 and Pt2 is what is left of large parts that cancel.", "At Ti, Co1, Co2 and Co3, a coarser mesh of k-points may change the gradient by up to a quarter, or by 0.04 × 10²¹ V/m² where it is small.", "We haven't compared a gradient at Pt1 and Pt2 with measurement, so the known error doesn't cover it.", "Where the asymmetry is near 1, Vzz's sign and axis say little."]}, "run_times": {"this_property": ["r²SCAN single point with electric field gradients (8 atoms, 3,584 k-points, spin-polarised): 2.3 min on 16 vCPUs (Intel Xeon).", "r²SCAN single point with electric field gradients on a coarser k-mesh as a check (8 atoms, 1,764 k-points, spin-polarised): 60 s on 16 vCPUs (Intel Xeon).", "r²SCAN single point (8 atoms, 800 k-points, spin-polarised): 58 s on 16 vCPUs (AMD EPYC).", "Together these used 68 vCPU-minutes."]}}